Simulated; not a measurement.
{"series": "on hydroxylated wurtzite ZnO(0001), with 5.6 bridging OH per nm²: a precursor of Si binds at O–H and loses Cl as HCl", "what_changes": "the rest of the precursor", "about": "These values are gathered from the members' own records, and the series may have further members that aren't given here. A pair of members is compared in the methods that have both. The methods disagree on it if two put it in opposite orders, each by more than any stated margin, and it's otherwise too close to tell if one is within that margin. Signs are counted likewise. A percentage is null where the mean size is within the margin. Agreement between methods doesn't show that they're right.", "quantities": [{"quantity": "the adsorption energy, in eV", "methods_and_checks": ["Plane-wave PAW DFT on slabs in VASP 6.6.1, with no zero-point terms. A learned potential proposed the structures, r²SCAN+rVV10 converged them, and any other method is a single point on those. This sort of step missed our check against measurements. Against 4 measured apparent activation energies, of silanes with silica's OH and of water with Al–CH₃, with zero-point terms added, r²SCAN+rVV10 was off by 0.27 eV on average (31% of their mean size), and too low in 2. On the same structures the error was 0.26 eV (30%) in HSE06-D3(BJ), 0.28 eV (33%) in rev-vdW-DF2, 0.48 eV (56%) in RPBE. Of 5 differences over 0.3 eV between those cases, r²SCAN+rVV10 had the right sign in 3, and was off by 0.45 eV (55%) on average. One reference was measured in supercritical CO₂, and one is our slope through two measured rates. No barrier of a metal precursor, or on a nitride, was checked. As a rough test of energies, one molecule's ligand exchanges in r²SCAN+rVV10 released this share of a whole cycle's measured heat, which includes the film's condensation: 72% for Al₂O₃. These checks, and any counts of repeated searches, are from calculations in our DFT code, another code. On our DFT code's structures for 81 cases, VASP's barriers and energies differed from that code's by a mean 0.016 eV in r²SCAN+rVV10 (1.4% of their mean size), by 0.009 eV or less in HSE06-D3(BJ) and RPBE (under 1%), and by 0.031 eV in rev-vdW-DF2 (3%). In the 38 quickest of 64 cases that were repeated whole, r²SCAN+rVV10's values differed by a median 0.013 eV (1%). But three of those searches ended with another path or site, and had values up to fourfold, or 1.5 eV, apart. RPBE has no dispersion term, so can put a state that dispersion binds, as it does a large adsorbed molecule, far too high. The methods' agreement is therefore also counted without it."], "members": [{"member": "SiCl₄", "note": "Its own record lists a doubt.", "r²SCAN+rVV10": -1.85, "HSE06-D3(BJ)": -2.02, "rev-vdW-DF2": -1.62, "RPBE": -0.29}, {"member": "Si₂Cl₆", "note": "Its own record lists a doubt.", "r²SCAN+rVV10": -2.2, "HSE06-D3(BJ)": -2.41, "rev-vdW-DF2": -1.95, "RPBE": -0.49}], "agreement": {"margin": 0.03, "all methods but RPBE": {"on_each_member's_sign": {"agree": 2, "disagree": 0}, "on_each_pair's_order": {"agree": 1, "disagree": 0}}, "all methods": {"on_each_member's_sign": {"agree": 2, "disagree": 0}, "on_each_pair's_order": {"agree": 1, "disagree": 0}}, "HSE06-D3(BJ) against r²SCAN+rVV10": {"on_each_member's_sign": {"agree": 2, "disagree": 0}, "on_each_pair's_order": {"agree": 1, "disagree": 0}, "mean_difference": -0.19, "mean_absolute_difference_as_percent_of_the_mean_size": 9.4, "mean_absolute_difference_in_changes_between_members_as_percent_of_their_mean_size": 11.4}, "rev-vdW-DF2 against r²SCAN+rVV10": {"on_each_member's_sign": {"agree": 2, "disagree": 0}, "on_each_pair's_order": {"agree": 1, "disagree": 0}, "mean_difference": 0.24, "mean_absolute_difference_as_percent_of_the_mean_size": 11.9, "mean_absolute_difference_in_changes_between_members_as_percent_of_their_mean_size": 5.7}, "RPBE against r²SCAN+rVV10": {"on_each_member's_sign": {"agree": 2, "disagree": 0}, "on_each_pair's_order": {"agree": 1, "disagree": 0}, "mean_difference": 1.64, "mean_absolute_difference_as_percent_of_the_mean_size": 80.7, "mean_absolute_difference_in_changes_between_members_as_percent_of_their_mean_size": 42.9}}}, {"quantity": "the reaction energy, in eV", "methods_and_checks": ["Plane-wave PAW DFT on slabs in VASP 6.6.1, with no zero-point terms. A learned potential proposed the structures, r²SCAN+rVV10 converged them, and any other method is a single point on those. This sort of step missed our check against measurements. Against 4 measured apparent activation energies, of silanes with silica's OH and of water with Al–CH₃, with zero-point terms added, r²SCAN+rVV10 was off by 0.27 eV on average (31% of their mean size), and too low in 2. On the same structures the error was 0.26 eV (30%) in HSE06-D3(BJ), 0.28 eV (33%) in rev-vdW-DF2, 0.48 eV (56%) in RPBE. Of 5 differences over 0.3 eV between those cases, r²SCAN+rVV10 had the right sign in 3, and was off by 0.45 eV (55%) on average. One reference was measured in supercritical CO₂, and one is our slope through two measured rates. No barrier of a metal precursor, or on a nitride, was checked. As a rough test of energies, one molecule's ligand exchanges in r²SCAN+rVV10 released this share of a whole cycle's measured heat, which includes the film's condensation: 72% for Al₂O₃. These checks, and any counts of repeated searches, are from calculations in our DFT code, another code. On our DFT code's structures for 81 cases, VASP's barriers and energies differed from that code's by a mean 0.016 eV in r²SCAN+rVV10 (1.4% of their mean size), by 0.009 eV or less in HSE06-D3(BJ) and RPBE (under 1%), and by 0.031 eV in rev-vdW-DF2 (3%). In the 38 quickest of 64 cases that were repeated whole, r²SCAN+rVV10's values differed by a median 0.013 eV (1%). But three of those searches ended with another path or site, and had values up to fourfold, or 1.5 eV, apart. RPBE has no dispersion term, so can put a state that dispersion binds, as it does a large adsorbed molecule, far too high. The methods' agreement is therefore also counted without it."], "members": [{"member": "SiCl₄", "note": "Its own record lists a doubt.", "r²SCAN+rVV10": -1.28, "HSE06-D3(BJ)": -1.42, "rev-vdW-DF2": -1.11, "RPBE": -0.46}, {"member": "Si₂Cl₆", "note": "Its own record lists a doubt.", "r²SCAN+rVV10": -1.53, "HSE06-D3(BJ)": -1.74, "rev-vdW-DF2": -1.32, "RPBE": -0.26}], "agreement": {"margin": 0.03, "all methods but RPBE": {"on_each_member's_sign": {"agree": 2, "disagree": 0}, "on_each_pair's_order": {"agree": 1, "disagree": 0}}, "all methods": {"on_each_member's_sign": {"agree": 2, "disagree": 0}, "on_each_pair's_order": {"agree": 0, "disagree": 1}}, "HSE06-D3(BJ) against r²SCAN+rVV10": {"on_each_member's_sign": {"agree": 2, "disagree": 0}, "on_each_pair's_order": {"agree": 1, "disagree": 0}, "mean_difference": -0.175, "mean_absolute_difference_as_percent_of_the_mean_size": 12.5, "mean_absolute_difference_in_changes_between_members_as_percent_of_their_mean_size": 28.0}, "rev-vdW-DF2 against r²SCAN+rVV10": {"on_each_member's_sign": {"agree": 2, "disagree": 0}, "on_each_pair's_order": {"agree": 1, "disagree": 0}, "mean_difference": 0.19, "mean_absolute_difference_as_percent_of_the_mean_size": 13.5, "mean_absolute_difference_in_changes_between_members_as_percent_of_their_mean_size": 16.0}, "RPBE against r²SCAN+rVV10": {"on_each_member's_sign": {"agree": 2, "disagree": 0}, "on_each_pair's_order": {"agree": 0, "disagree": 1}, "mean_difference": 1.04, "mean_absolute_difference_as_percent_of_the_mean_size": 74.4, "mean_absolute_difference_in_changes_between_members_as_percent_of_their_mean_size": 180.0}}}]}